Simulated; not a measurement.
{"formula": "K2CaCu2Br6", "space_group": "C2/m", "property": "refractive index and optical absorption", "method": {"name": "r²SCAN+rVV10 by independent particles, moved to HSE06's gap, without excitons, local fields, phonons or spin–orbit coupling", "program": "dft", "known_error": "In our tests on 54 crystals with direct gaps over 1.2 eV, it missed the refractive index measured below the gap by 3% on average, while Abbe numbers were about a quarter too high, and absorption near the edge was often only half the measured."}, "notes": ["The onsets share the error of HSE06's gap. In our tests on 80 compounds of Cu or Ag, HSE06 missed the measured gap by 0.35 eV on average, and was usually too narrow.", "The remaining notes are on the crystal's structure and ground state.", "r²SCAN binds monovalent Cu in halides too weakly against divalent Cu and the metal, by 0.3 to 0.5 eV for each Cu atom in our tests against measurement. So it makes the real CuCl, CuBr and CuI unstable, and halides with less Cu too stable.", "r²SCAN+rVV10 puts Cu's and Ag's filled d levels too high, so such a compound's gap is typically 1 to 2 eV too narrow, and can close."], "structure": {"cell": {"a": 13.244, "b": 7.679, "c": 7.692, "beta": 121.38}, "sites": [["K", "4i", 0.2382, 0, 0.7066], ["Ca", "2a", 0, 0, 0], ["Cu", "4i", 0.4533, 0, 0.3038], ["Br", "4i", 0.2458, 0, 0.133], ["Br", "8j", 0.0617, 0.2493, 0.3173]], "relaxed_in": "r²SCAN+rVV10", "starting_structure": "a calculated one from the Alexandria database"}, "values": {"refractive_index_at_long_wavelengths": 1.78, "electronic_permittivity": 3.17, "refractive_index_at_589_nm": 1.82, "refractive_index_at_589_nm_by_polarisation": {"at 11° from c": 1.8, "along b": 1.83, "at 20° from a": 1.84}, "birefringence_at_long_wavelengths": 0.047, "birefringence_at_589_nm": 0.047, "abbe_number": 26, "onset_of_direct_absorption_at_1_per_μm_eV": 3.93, "onset_above_band_gap_eV": 0.27, "onset_of_direct_absorption_at_10_per_μm_eV": 4.43, "direct_absorption_at_589_nm_per_μm": 0, "efficiency_of_an_ideal_solar_cell_0.5_μm_thick_by_direct_absorption_percent": 0.1}, "ground_state": {"method": "r²SCAN+rVV10", "program": "dft", "energy_above_hull_meV_per_atom": 68, "magnetic_order": "none"}, "notes_on_the_results": {"notes": ["Every transition is moved up by 1.27 eV, which makes the least direct gap 3.78 eV, as in HSE06. The band gap in HSE06 is 3.66 eV, and without phonons nothing is absorbed between the two.", "The transition across r²SCAN+rVV10's least direct gap, at Γ, is forbidden or nearly so: its Kane energy 2|p|²/m is under 0.01 eV. The first transition at that point whose mean Kane energy is 1 eV or more lies 2.27 eV higher.", "Some polarisation reaches 1 per μm at 3.85 eV, and at 4.19 eV all of them do, a spread of 0.35 eV. The first polarisation lies along b and the last perpendicular to the ab plane, 90° apart.", "Up to 11 eV, the mean ε₂, smoothed by 0.1 eV, has 5 peaks, of which the lowest in energy and the most prominent are 1.6 at 4.7 eV, 1.8 at 6.0 eV, 4.4 at 8.1 eV and 4.2 at 9.3 eV."]}, "run_times": {"this_property": ["HSE06 single point with band energies (11 atoms, 3×3×3 k-mesh, bands at 5 k-points): 30 s on 16 vCPUs (Intel Xeon).", "r²SCAN+rVV10 single point with independent-particle optics (11 atoms, 48 k-points, 118 bands, k·p interpolation between the k-points): 92 s on 4 vCPUs (Intel Xeon).", "r²SCAN+rVV10 single point with independent-particle optics (11 atoms, 48 k-points, 1 k-point for the optics, 30 empty bands): 45 s on 4 vCPUs (Intel Xeon).", "Together these used 17 vCPU-minutes."]}}